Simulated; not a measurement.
{"material": "amorphous Hf₂Si₂O₅N₂", "defect": "Hf in place of Si", "method": "These results are calculated by density functional theory, in the hybrid HSE06 unless a key names another functional. The film is modelled by 6 periodic cells, with no surface, which were chosen from 12 for a low energy, a wide gap and few dangling bonds. First the learned potential PET-MAD-S 1.6 quenched them from the melt at about 70 K/ps, with springs to keep hot anions from pairing. r²SCAN then aged each by keeping whichever of over 100 local disturbances lowered it, and r²SCAN+rVV10 relaxed it to zero stress. Plain r²SCAN then relaxed its atoms once more. Each site is a random Si atom of a cell. The film only relaxes about the defect, and isn't melted or annealed with it, so an impurity that was there during growth may be bonded otherwise. Our plane-wave PAW DFT code relaxed each charge at fixed volume and spin, first in r²SCAN (500 eV) from distorted starts and from the neighbouring charges' structures, and then in HSE06 (450 eV) from the best of those, at Γ. Spin–orbit coupling and zero-point motion are left out. Charged cells have Kumagai and Oba's correction, and vertical levels that of Gake et al., both in our own code, with the film's dielectric constants from perturbation theory in r²SCAN, at Γ in one to three of its cells.", "known_error": "In our tests, mostly on vacancies, H and main-group guests in oxides and nitrides, a site's thermodynamic level in HSE06 moved by 0.05 eV in VASP at the same structures (root mean square), by 0.2 in a cell four times as large, and by 0.2 with 60% more starts, which moved a mean of six sites by 0.1. Most hardly moved, and a few by 1 eV or more. Those starts moved HSE06's vertical levels by 0.4 eV, and formation energies in both HSE06 and r²SCAN by 0.2, apart from two sites in Si₃N₄. Where we compared them, HSE06's gaps of such cells lay from about 1.5 eV under measured ones (SiO₂ and AlN) to about 1 over (Nb₂O₅), so whether a level near an edge is in a real film's gap isn't settled.", "check_against_measurements": "We found no measured level of an identified defect in an amorphous nitride. In HSE06, eleven vertical levels in amorphous oxides were 0.9 eV from measured absorption, photoemission and detrapping energies (root mean square), which misses our bar of 0.6, though an absorption also has the attraction that these leave out. The error in a change was 1.2 eV, against 2.1 for predicting none. HSE06's thermodynamic levels in two silicate glasses failed against redox potentials in melts: under 80% of pairs were in order, and changes were worse than predicting none. A melt compensates each charge and these cells don't, and the errors follow the defect's charge, by about 1 eV for each unit.", "definitions": "A level is the Fermi level at which two relaxed charges are equal in energy, whatever barrier lies between them. A vertical level keeps the atoms of its first charge, and has no attraction between electron and hole. Each method's edges are its own highest filled and lowest empty levels of the same cell with nothing added. They can be tail states, and they and the film's own traps can lie on the miscoordinated atoms that a fast quench leaves. U is the level at which a charge gains an electron less that at which it loses one. It is given only at sites where every carrier is on or beside the defect, and the spin on the Hf changes in both steps with no bond between anions made or broken, so its mean needn't be the difference of the mean levels. A carrier counts as spread if under about half of it lies in a sphere of 15 atoms' volume. So small a cell can't hold a shallow, hydrogen-like state. A state with no unpaired electron is spin-restricted. Each method has its own state of each charge, which is the lowest that it found, except that one with a spread carrier has to be 0.7 eV lower to count, and one with a carrier trapped elsewhere 0.5 eV. Charges that weren't tried can be lower, as the film itself can trap further carriers. A bond is any contact within 0.45 Å of the covalent radii's sum that no third atom bridges at over 80°. Formation energies have the Fermi level at the method's own valence edge, and exchange atoms with hcp Hf and Si. They leave out what the glass itself gained, where undoing the defect shows a gain. If the Hf held all the change, its formal valence would be the charge plus 4. An atom's spin or share is that in its Voronoi cell.", "charges_tried": ["+1", "0", "−1"], "site": "6 of 6", "place_angstrom": [0.42, 7.02, 5.6], "bonds_of_the_Si_that_was_there_in_r2scan": "O at 1.60, O at 1.62, O at 1.62, N at 1.68 Å", "the_host_cells_atoms_by_number_of_bonds_in_r2scan": {"Hf": {"5": 5, "6": 11, "7": 4}, "N": {"3": 12, "4": 8}, "O": {"2": 18, "3": 31, "4": 1}, "Si": {"4": 18, "5": 2}}, "structure_before_relaxing_made_from_the_r2scan_host": {"lattice_angstrom": [[11.024, -0.077, -0.093], [-0.079, 11.324, 0.432], [-0.09, 0.417, 10.899]], "positions_angstrom": {"Hf1": [6.09, 1.53, 8.98], "Hf2": [8.43, 10.49, 3.09], "Hf3": [1.58, 3.59, 2.9], "Hf4": [5.06, 10.51, 1.46], "Hf5": [4.3, 9.34, 9.01], "Hf6": [10.62, 0.95, 1.78], "Hf7": [9.83, 2.17, 5.11], "Hf8": [8.04, 10.81, 10.85], "Hf9": [10.64, 4.67, 10.72], "Hf10": [9.04, 4.27, 2.69], "Hf11": [8.97, 3.08, 8.25], "Hf12": [4.2, 6.08, 1.06], "Hf13": [1.22, 7.35, 8.74], "Hf14": [5.39, 2.86, 1.69], "Hf15": [4.66, 0.62, 5.71], "Hf16": [7.58, 7.58, 1.77], "Hf17": [5.88, 6.02, 4.32], "Hf18": [6.83, 9.03, 6.54], "Hf19": [0.62, 0.16, 7.28], "Hf20": [3.32, 4.26, 9.53], "N21": [4.47, 4.18, 0.36], "N22": [9.35, 8.42, 0.52], "N23": [6.38, 4.64, 5.89], "N24": [2.34, 3.89, 4.8], "N25": [6.11, 8.58, 8.34], "N26": [2.77, 8.55, 7.94], "N27": [10.35, 4.59, 8.78], "N28": [3.22, 1.87, 6.71], "N29": [10.28, 10.21, 2.36], "N30": [0.1, 7.03, 10.56], "N31": [4.55, 11.36, 8.29], "N32": [3.53, 11.46, 4.35], "N33": [8.59, 0.63, 0.89], "N34": [2.95, 11.33, 1.57], "N35": [6.99, 7.4, 5.27], "N36": [7.08, 9.57, 1.71], "N37": [0.62, 6.29, 7.1], "N38": [1.99, 0.59, 9.16], "N39": [8.11, 6.02, 3.23], "N40": [8.09, 1.12, 8.86], "O41": [8.86, 3.36, 10.31], "O42": [8.59, 8.53, 3.56], "O43": [5.82, 3.94, 3.45], "O44": [9.76, 11.42, 6.86], "O45": [5.31, 10.02, 5.45], "O46": [4.89, 7.45, 10.23], "O47": [0.99, 9.53, 0.45], "O48": [0.25, 1.16, 10.98], "O49": [2.34, 5.95, 9.48], "O50": [0.98, 5.07, 1.56], "O51": [7.14, -0.26, 6.49], "O52": [7.63, 3.17, 1.69], "O53": [4.08, 6.22, 5.09], "O54": [8.42, 1.95, 6.56], "O55": [4.57, 9.25, 2.95], "O56": [1.57, 3.82, 7.44], "O57": [10.68, 3.61, 3.78], "O58": [8.69, 10.21, 8.87], "O59": [9.91, 6.76, 5.06], "O60": [10.83, 1.75, 8.39], "O61": [9.41, 0.84, 3.57], "O62": [9.27, 7.57, 8.9], "O63": [6.63, 5.94, 8.47], "O64": [1.45, 6.4, 4.51], "O65": [0.75, 8.58, 5.9], "O66": [3.11, 8.83, 5.13], "O67": [4.48, 4.62, 7.97], "O68": [5.93, 1.95, 5.16], "O69": [1.47, 3.31, 10.19], "O70": [11.08, 9.4, 8.26], "O71": [7.42, 7.37, 10.6], "O72": [0.76, 1.85, 5.85], "O73": [6.83, 3.38, 8.17], "O74": [10.47, 2.99, 1.45], "O75": [3.44, 2.48, 2.37], "O76": [6.36, 2.54, 10.73], "O77": [8.83, 8.86, 6.69], "O78": [1.34, 1.47, 2.88], "O79": [6.04, 11.15, 10.55], "O80": [9.16, 5.91, 11.56], "O81": [8.17, 3.26, 4.29], "O82": [3.55, 10.05, 10.79], "O83": [10.08, 3.82, 6.45], "O84": [5.72, 6.71, 2.21], "O85": [4.07, 2.23, 9.29], "O86": [0.35, 7.68, 2.18], "O87": [5.6, 0.86, 1.91], "O88": [3.16, 5.25, 2.84], "O89": [2.58, 7.16, 0.89], "O90": [2.0, 10.73, 6.64], "Si91": [8.4, 0.37, 7.3], "Si92": [9.38, 7.33, 10.55], "Si93": [3.4, 1.16, 8.24], "Si94": [4.08, 9.84, 4.34], "Si95": [0.16, 4.71, 7.44], "Si96": [2.19, 9.13, 6.43], "Si97": [6.04, 4.7, 7.55], "Si98": [2.03, 2.91, 6.14], "Si99": [2.28, 10.51, 0.27], "Si100": [2.82, 5.51, 4.44], "Si101": [0.88, 1.87, 9.71], "Si102": [1.08, 6.67, 1.13], "Si103": [9.5, 8.98, 8.13], "Si104": [6.31, 7.25, 9.37], "Si105": [10.78, 8.97, 1.37], "Si106": [2.92, 0.9, 2.57], "Si107": [7.98, 2.14, 0.44], "Si108": [8.48, 7.16, 4.46], "Si109": [6.6, 3.36, 4.82], "Hf110": [0.42, 7.02, 5.6]}}, "gap_in_hse06_ev": 4.27, "gap_in_r2scan_ev": 3.34, "levels": [{"charges": "+1/0", "above_valence_edge_in_hse06_ev": 0.43, "below_conduction_edge_in_hse06_ev": 3.84, "above_valence_edge_in_r2scan_ev": -0.12, "notes_on_hse06": ["Here the spin changes on the atoms beside the Hf, and hardly on the Hf itself."]}, {"charges": "0/−1", "above_valence_edge_in_hse06_ev": 4.15, "below_conduction_edge_in_hse06_ev": 0.12, "above_valence_edge_in_r2scan_ev": 3.48, "notes_on_hse06": ["Here a carrier lies mainly on the film's atoms beyond the defect's first neighbours at charge −1, in a trap that the film has anyway or that the defect made."]}], "vertical_levels": [{"from_charge": "+1", "to_charge": "0", "above_valence_edge_in_hse06_ev": 1.98, "below_conduction_edge_in_hse06_ev": 2.29}], "gained_by_the_glass_itself_in_r2scan_ev": 0.07, "states_in_hse06": [{"charge": "+1", "unpaired_electrons": 1, "carriers": "on or beside the defect", "lowest_of_the_charges_tried_at_fermi_levels": "below 0.43 eV", "formation_energy_in_r2scan_ev": -0.89, "correction_included_in_hse06_ev": 0.45, "bonds_of_the_added_Hf": "O at 1.91, O at 1.93, O at 1.93, N at 2.26, O at 2.43 Å", "atoms_with_most_spin": [{"atom": "N37", "spin": 0.85, "from_the_added_atom_angstrom": 2.3, "bonds": "Si at 1.77, Hf at 2.18, Hf at 2.26 Å"}], "other_minima": [{"uncorrected_energy_over_this_in_hse06_ev": -0.42, "unpaired_electrons": 1, "carriers": "some trapped elsewhere in the film"}], "unpaired_electrons_tried_in_either_method": [1], "starts": {"HSE06": 3, "r²SCAN": 14}, "largest_force_ev_per_angstrom": 0.032, "relaxed_positions_of_atoms_that_moved_over_0.15_angstrom": {"Hf2": [8.08, 10.51, 3.14], "Hf3": [1.44, 3.51, 2.85], "Hf5": [4.5, 9.47, 9.09], "Hf6": [10.56, 0.8, 1.9], "Hf15": [4.11, 0.89, 5.85], "Hf18": [6.83, 9.18, 6.47], "Hf19": [0.74, 0.3, 7.23], "N24": [2.59, 3.51, 4.73], "N26": [2.92, 8.66, 8.04], "N27": [10.31, 4.77, 8.75], "N28": [2.76, 1.93, 7.09], "N29": [10.24, 10.14, 2.58], "N31": [4.45, 11.5, 8.29], "N32": [3.73, 11.59, 4.31], "N37": [0.56, 6.54, 6.9], "N38": [1.92, 0.52, 9.31], "O42": [8.44, 8.5, 3.42], "O43": [5.74, 3.78, 3.47], "O45": [6.43, 10.38, 4.55], "O46": [5.02, 7.53, 10.27], "O47": [0.95, 9.45, 0.59], "O51": [7.14, -0.24, 6.78], "O56": [1.4, 4.19, 7.14], "O58": [8.91, 10.27, 8.94], "O59": [9.81, 7.05, 5.1], "O62": [9.51, 7.66, 8.87], "O64": [1.5, 5.71, 4.17], "O65": [2.01, 8.57, 5.34], "O66": [4.42, 9.68, 5.89], "O68": [5.69, 2.01, 5.52], "O70": [11.21, 9.42, 7.98], "O71": [7.56, 7.37, 10.49], "O75": [3.35, 2.44, 2.14], "O79": [5.99, 11.05, 10.41], "O81": [8.03, 3.15, 4.32], "O83": [9.88, 3.94, 6.44], "O85": [4.09, 2.21, 9.48], "O86": [0.39, 7.63, 2.39], "O88": [3.39, 5.0, 2.72], "O89": [2.64, 7.15, 1.05], "O90": [2.2, 10.84, 6.58], "Si93": [3.31, 1.18, 8.5], "Si94": [4.78, 10.25, 4.29], "Si95": [-0.05, 4.93, 7.32], "Si96": [2.83, 9.33, 6.5], "Si98": [1.85, 3.0, 6.14], "Si100": [3.04, 5.11, 4.3], "Si105": [10.73, 8.96, 1.52], "Si109": [6.47, 3.28, 4.89], "Hf110": [0.66, 7.32, 4.78]}}, {"charge": "0", "unpaired_electrons": 0, "lowest_of_the_charges_tried_at_fermi_levels": "above 0.43 eV and below 4.15 eV", "formation_energy_in_r2scan_ev": -1.01, "bonds_of_the_added_Hf": "O at 1.92, O at 1.93, O at 1.96, N at 2.01 Å", "unpaired_electrons_tried_in_either_method": [0], "starts": {"HSE06": 2, "r²SCAN": 13}, "largest_force_ev_per_angstrom": 0.019, "relaxed_positions_of_atoms_that_moved_over_0.15_angstrom": {"Hf2": [8.09, 10.51, 3.13], "Hf3": [1.44, 3.52, 2.86], "Hf5": [4.52, 9.47, 9.09], "Hf6": [10.55, 0.8, 1.89], "Hf13": [1.35, 7.45, 8.75], "Hf15": [4.15, 0.86, 5.85], "Hf18": [6.85, 9.17, 6.46], "Hf19": [0.73, 0.27, 7.23], "N24": [2.56, 3.54, 4.74], "N26": [2.97, 8.66, 8.03], "N28": [2.82, 1.91, 7.06], "N29": [10.2, 10.14, 2.51], "N32": [3.73, 11.59, 4.31], "N36": [7.0, 9.53, 1.58], "N37": [0.62, 6.52, 7.09], "N38": [1.93, 0.52, 9.3], "O42": [8.42, 8.5, 3.4], "O43": [5.74, 3.79, 3.47], "O45": [6.43, 10.39, 4.54], "O51": [7.15, -0.25, 6.74], "O56": [1.44, 4.09, 7.25], "O58": [8.9, 10.27, 8.92], "O59": [9.77, 7.0, 5.03], "O64": [1.47, 5.75, 4.19], "O65": [2.0, 8.61, 5.35], "O66": [4.43, 9.69, 5.88], "O67": [4.49, 4.46, 7.93], "O68": [5.72, 2.01, 5.5], "O70": [11.2, 9.39, 8.02], "O75": [3.35, 2.43, 2.15], "O79": [6.0, 11.06, 10.4], "O81": [8.04, 3.17, 4.32], "O83": [9.95, 3.95, 6.47], "O85": [4.1, 2.18, 9.49], "O88": [3.36, 5.01, 2.72], "O90": [2.22, 10.84, 6.6], "Si93": [3.33, 1.17, 8.49], "Si94": [4.79, 10.25, 4.28], "Si95": [0.03, 4.94, 7.4], "Si96": [2.85, 9.33, 6.49], "Si98": [1.87, 2.98, 6.16], "Si100": [3.0, 5.15, 4.3], "Si108": [8.34, 7.2, 4.41], "Si109": [6.47, 3.29, 4.88], "Hf110": [0.66, 7.19, 5.2]}}, {"charge": "−1", "unpaired_electrons": 1, "carriers": "some trapped elsewhere in the film", "lowest_of_the_charges_tried_at_fermi_levels": "above 4.15 eV", "formation_energy_in_r2scan_ev": 2.47, "correction_included_in_hse06_ev": -0.13, "bonds_of_the_added_Hf": "O at 1.92, O at 1.93, O at 1.95, N at 2.01 Å", "atoms_with_most_spin": [{"atom": "Hf2", "spin": 0.35, "from_the_added_atom_angstrom": 5.3, "bonds": "O at 2.08, N at 2.18, N at 2.21, N at 2.22, O at 2.29, O at 2.32 Å"}, {"atom": "Hf8", "spin": 0.25, "from_the_added_atom_angstrom": 7.0, "bonds": "N at 2.13, O at 2.16, N at 2.17, O at 2.21, N at 2.29, N at 2.37 Å"}], "other_minima": [{"uncorrected_energy_over_this_in_hse06_ev": 0.3, "unpaired_electrons": 1}], "unpaired_electrons_tried_in_either_method": [1], "starts": {"HSE06": 3, "r²SCAN": 13}, "largest_force_ev_per_angstrom": 0.019, "relaxed_positions_of_atoms_that_moved_over_0.15_angstrom": {"Hf2": [8.14, 10.49, 3.03], "Hf3": [1.44, 3.52, 2.85], "Hf4": [4.97, 10.41, 1.37], "Hf5": [4.54, 9.48, 9.1], "Hf6": [10.54, 0.8, 1.92], "Hf13": [1.34, 7.46, 8.75], "Hf15": [4.16, 0.85, 5.85], "Hf18": [6.87, 9.19, 6.43], "Hf19": [0.72, 0.27, 7.25], "N24": [2.55, 3.56, 4.74], "N26": [2.97, 8.68, 8.06], "N28": [2.85, 1.93, 7.06], "N29": [10.28, 10.14, 2.54], "N32": [3.72, 11.59, 4.31], "N34": [2.86, 11.21, 1.63], "N36": [6.88, 9.45, 1.55], "N37": [0.62, 6.53, 7.1], "N38": [1.93, 0.53, 9.3], "O42": [8.46, 8.45, 3.33], "O43": [5.73, 3.76, 3.47], "O45": [6.4, 10.36, 4.56], "O46": [5.02, 7.52, 10.25], "O51": [7.15, -0.24, 6.77], "O56": [1.44, 4.09, 7.26], "O58": [8.9, 10.27, 8.93], "O59": [9.77, 7.0, 5.03], "O64": [1.48, 5.78, 4.2], "O65": [1.99, 8.63, 5.38], "O66": [4.41, 9.7, 5.9], "O67": [4.49, 4.47, 7.92], "O68": [5.72, 2.0, 5.5], "O70": [11.2, 9.4, 8.03], "O71": [7.53, 7.28, 10.5], "O74": [10.61, 2.99, 1.53], "O75": [3.35, 2.43, 2.15], "O79": [5.96, 11.05, 10.41], "O81": [8.04, 3.16, 4.32], "O83": [9.95, 3.96, 6.48], "O85": [4.11, 2.19, 9.48], "O87": [5.54, 0.79, 1.77], "O88": [3.34, 5.0, 2.71], "O90": [2.21, 10.85, 6.62], "Si91": [8.49, 0.36, 7.43], "Si93": [3.34, 1.17, 8.49], "Si94": [4.77, 10.23, 4.29], "Si95": [0.03, 4.94, 7.41], "Si96": [2.84, 9.34, 6.52], "Si98": [1.88, 2.99, 6.17], "Si100": [3.0, 5.16, 4.3], "Si108": [8.35, 7.2, 4.37], "Si109": [6.48, 3.28, 4.88], "Hf110": [0.66, 7.21, 5.21]}}]}